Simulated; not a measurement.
{"formula": "Ni3ZnB", "space_group": "P6_3/mmc", "property": "orbital make-up of the electronic states", "method": {"name": "r²SCAN, with Löwdin's projections of the states", "program": "our DFT code", "known_error": "In our tests on 61 crystals, our DFT code and VASP agreed within 0.05 eV on a centre and 1 point on a share nine times in ten, but another choice of orbitals often changes a share by 10 to 60% of itself, and typically moves a centre by 0.1 eV, or by 0.3 for an early metal's d and 0.7 for a metal's p."}, "notes": ["Our DFT code projects the states on free atoms' orbitals, made orthogonal by Löwdin's method, and our own script averages over energy, so counts and shares are approximate.", "A shell's centre is the mean energy of the middle 80% of its filled states, over all its element's atoms, and its marks are the means around their 10% and 90% points. Its count includes its share of the bonds, so a formally empty shell has one too.", "In our tests against measurement (in arXiv:1505.05245 and arXiv:2007.11150), r²SCAN put the d states of Zn and Cd 1.6 to 3.2 eV too high.", "Energies are from the Fermi level, and states are counted down to −12 eV, or −17 for Zn 3d and B 2p. A shell may have gaps between its marks, so its centre is a mean and needn't be a level. Weight in a distant band can pull a mark far out, and the centre too.", "Densities of states are of both spins, and are converged to about 5%, except beside narrow peaks and in dips. Those at the Fermi level are averaged over about 0.1 eV, so beside a steep edge they take in its tail.", "The rest of the states lies in shells that aren't named, such as most elements' outer s, or in no orbital, as between the atoms. Most metals' empty p shells aren't projected on, so their neighbours' counts and shares take in part of that weight."], "structure": {"cell": {"a": 5.277, "c": 4.273}, "sites": [["Ni", "6h", 0.8222, 0.6444, 0.25], ["Zn", "2c", "1/3", "2/3", 0.25], ["B", "2a", 0, 0, 0]], "relaxed_in": "r²SCAN", "starting_structure": "a calculated one from the Alexandria database"}, "values": {"filled_shells": {"Ni 3d": {"electrons_per_atom": 8.9, "centre_eV": -2.17, "lower_mark_eV": -4.3, "upper_mark_eV": -0.8}, "Zn 3d": {"electrons_per_atom": 10.0, "centre_eV": -7.21, "lower_mark_eV": -7.4, "upper_mark_eV": -6.7}, "B 2p": {"electrons_per_atom": 2.7, "centre_eV": -5.45, "lower_mark_eV": -9.0, "upper_mark_eV": -2.2}}, "states_at_the_fermi_level_per_eV_per_atom": 0.55, "mean_states_per_eV_per_atom_in_ranges_from_the_fermi_level": {"−1.5 to 0 eV": 1.27, "−0.3 to 0 eV": 0.57, "0 to 0.3 eV": 0.5, "0 to 1.5 eV": 0.35}, "shares_at_the_fermi_level_percent": {"Ni 3d": 68, "B 2p": 11, "the rest": 20}, "states_at_the_fermi_level_per_eV_per_atom_of_its_element": {"Ni 3d": 0.62, "Zn 3d": 0.01, "B 2p": 0.31}}, "ground_state": {"method": "r²SCAN", "program": "our DFT code", "energy_above_hull_meV_per_atom": 121, "magnetic_order": "none"}, "notes_on_the_results": {"notes": ["Within 1.5 eV of the Fermi level the density of states, per eV and atom and averaged over about 0.1 eV, is highest (2.42) at the lower end of that range. Within 1.5 eV of the Fermi level it is lowest (0.13) at the upper end of that range."]}, "run_times": {"this_property": ["Our DFT code, r²SCAN single point with density of states (10 atoms, 8×8×8 k-mesh, 15×15×15 k-mesh for the density of states): 6 s on 16 vCPUs (AMD EPYC)."]}}